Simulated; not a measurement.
{"formula": "Sr2Pt5B4", "space_group": "C2/m", "property": "optical response and colour of a metal", "method": {"name": "r²SCAN", "program": "dft", "known_error": "In our tests on 21 metals, its reflectance near 633 nm missed the measured one by 4 percentage points in the median, but by 19 to 28 in copper, TiN and AuAl₂, and in an earlier test by 38 in VN."}, "notes": ["The spectrum is that of independent particles, without local fields or spin–orbit coupling. The free electrons' damping isn't calculated, but taken as 0.1 eV. The transitions between bands are smeared by 0.1 eV, and their lifetimes, which would smooth peaks and dips, are left out.", "A reflectance is a flat surface's at normal incidence, and the colour is that of its mirror reflection in daylight. They and ε are means over polarisations. The film is free-standing and has that mean ε, and the sunlight is AM1.5G. The sphere is far smaller than the wavelength, and a value for a range is a mean over photon energy.", "The lowest plasmon is taken as the first energy at which ε₁ rises through zero with an ε₂ under 2, or under 5 if that zero is sharp. The strongest peak of energy loss can lie far higher. Over 8 eV ε₁ often grazes zero, so the plasmon can be many eV wide, and another zero could have counted. Its energy hasn't been tested against measurement."], "structure": {"cell": {"a": 10.21, "b": 5.499, "c": 7.384, "beta": 124.83}, "sites": [["Sr", "4i", 0.2804, 0, 0.8687], ["Pt", "2a", 0, 0, 0], ["Pt", "8j", 0.0745, 0.2445, 0.3736], ["B", "4i", 0.221, 0, 0.3258], ["B", "4i", 0.402, 0, 0.3729]], "relaxed_in": "r²SCAN", "starting_structure": "a calculated one from the Alexandria database"}, "values": {"unscreened_plasma_energy_of_free_electrons_eV": 3.33, "least_unscreened_plasma_energy_over_polarisations_eV": 2.09, "polarisation_of_plasmon_and_onset": "in the direction in which the crystal conducts best", "lowest_plasmon_eV": 14.18, "interband_onset_eV": null, "reflectance_percent": {"450 nm": 46, "550 nm": 48, "633 nm": 47, "650 nm": 47}, "permittivity_at_633_nm": {"ε1": 2.7, "ε2": 15}, "interband_ε2": {"0.5 eV": 45, "0.75 eV": 25, "1 eV": 27, "1.25 eV": 22, "1.5 eV": 19, "2 eV": 15, "3 eV": 11, "5 eV": 5.6}, "colour_CIELAB": {"L*": 74, "a*": 0, "b*": 2, "C*": 2}, "sunlight_absorbed_by_an_opaque_piece_percent": 47, "daylight_through_a_10_nm_film_percent": 29, "width_of_hyperbolic_range_eV": 0.17, "absorption_of_a_small_sphere_in_water_um2_per_um3": {"400 to 700 nm": 18, "700 to 1350 nm": 6.8}, "mean_interband_ε2_from_800_to_2500_nm": 26}, "ground_state": {"method": "r²SCAN", "program": "dft", "energy_above_hull_meV_per_atom": 77, "magnetic_order": "none"}, "notes_on_the_results": {"notes": ["The free electrons' plasma energy is 3.33 eV (4.0 at 17° from a, 3.6 along b and 2.1 at 52° from c). The plasmon is given for light polarised in the direction in which the crystal conducts best. That polarisation's ε₁ first rises through zero at 2.38 eV, but with an ε₂ of 7.9 that is too damped to count as a plasmon. The lowest zero that is sharp, or has little loss, is the plasmon at 14.18 eV.", "For light polarised in the direction in which the crystal conducts best, the ε₂ of the transitions between bands is already over 1 at 0.3 eV, the lowest energy that is looked at, so no onset is given. A clear window, in which it stays under 1 just above the plasmon, is looked for only where the plasmon lies under 5 eV.", "At 633 nm, by axis, ε is −2.0 + 12i at 9° from c, 4.8 + 14i along b and 5.4 + 20i nearly perpendicular to the bc plane. Depending on the polarisation, the reflectance runs from 43 to 51%, a contrast of 8 points.", "The absorption of a small sphere of it in water has no strong, clear peak between 0.5 and 5 eV, but rises to 62 μm² per μm³ by 5 eV. The sphere's plasmon needs ε₁ near −3.5 and a small ε₂.", "From 0.66 eV to 0.83 eV the crystal is hyperbolic: ε₁ is negative for one polarisation and positive for another, and in both larger in size than ε₂. The loss matters least at 0.72 eV, where ε is −40 + 32i at 11° from a and 25 + 23i at 45° from c. Its lower end is set by the positive ε₁, and just beyond it ε is 22 + 22i at 45° from c. Its upper end is set by the positive ε₁, and just beyond it ε is 28 + 28i at 46° from c."]}, "run_times": {"this_property": ["r²SCAN single point with independent-particle optics (11 atoms, 384 k-points, 149 bands, k·p interpolation between the k-points): 45 s on 16 vCPUs (AMD EPYC)."]}}